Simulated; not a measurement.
{"formula": "Sr9Cu2Zn4O14", "space_group": "C2/m", "property": "vacancy", "of": {"defect": "Sr vacancy", "site": ["Sr", "4i", 0.1934, 0, 0.0703], "charge": 0}, "method": {"name": "r²SCAN supercell, relaxed in a fixed cell", "program": "dft", "known_error": "In 25 pure metals the vacancy's energy was 0.3 eV from the measured one on average and up to 1.1 eV off, and five vacancies other than O's in compounds with a gap were 0.2 to 1.1 eV too low; no alloy or metallic compound was checked, and of magnetic compounds only two oxides, whose O vacancies were 0.3 and 0.9 eV too high."}, "notes": ["It is in a supercell of 87 atoms that repeats every 10.8 Å.", "In the compound the chemical potential of Sr is at most its element's, and wherever it is lower, the vacancy costs less by as much.", "Only the neutral defect was calculated, though in a crystal with a gap a charged one may cost less.", "An element's sites are numbered in the order in which the structure lists them.", "The remaining notes are on the crystal's structure and ground state.", "r²SCAN binds monovalent Cu in oxides too weakly against divalent Cu and the metal, by about 0.1 eV for each Cu atom in our test against measurement. So it makes Cu₂O unstable against CuO and Cu, though the real one is stable.", "r²SCAN puts Cu's and Ag's filled d levels too high, so such a compound's gap is typically 0.8 to 1.5 eV too narrow, and can close."], "caution": "Some of these results are doubtful; see the notes after them.", "structure": {"cell": {"a": 22.109, "b": 3.614, "c": 11.298, "beta": 98.62}, "sites": [["Sr", "2a", 0, 0, 0], ["Sr", "4i", 0.0096, 0, 0.3087], ["Sr", "4i", 0.1866, 0, 0.3977], ["Sr", "4i", 0.1862, 0, 0.7251], ["Sr", "4i", 0.1934, 0, 0.0703], ["Cu", "4i", 0.3933, 0, 0.1238], ["Zn", "4i", 0.3899, 0, 0.7972], ["Zn", "4i", 0.3975, 0, 0.4616], ["O", "4i", 0.0811, 0, 0.5906], ["O", "4i", 0.0936, 0, 0.1437], ["O", "4i", 0.2974, 0, 0.7689], ["O", "4i", 0.3033, 0, 0.4297], ["O", "4i", 0.3095, 0, 0.0986], ["O", "4i", 0.4114, 0, 0.6355], ["O", "4i", 0.4748, 0, 0.1497]], "relaxed_in": "r²SCAN", "starting_structure": "a measured one from the Crystallography Open Database"}, "values": {"formation_energy_with_its_atom_put_in_its_element_eV": 6.51, "the_same_with_no_atom_moved_eV": 8.1, "element_as": "fcc Sr (space group Fm-3m, ferromagnetic in r²SCAN, unlike the real metal; the moments lower that metal by about 8 meV per Sr atom)", "change_of_net_moment_muB": null}, "ground_state": {"method": "r²SCAN", "program": "dft", "energy_above_hull_meV_per_atom": 2, "magnetic_order": "none"}, "notes_on_the_results": {"notes": ["Of the sites that DFT relaxed, the cheapest is Sr5.", "Relaxing moves the nearest atoms: 6 O by 0.21 Å outwards on average.", "It has no moment. A state with 2.0 μB lies 0.19 eV lower in this cell. It was set aside, since it lies higher once each has its estimated correction for band filling. That estimate is rough for such a vacancy, so its moment is unsure. The crystal's gap in r²SCAN is 2.34 eV, and the vacancy leaves 2.0 holes in the valence band or near it. Electrons or holes crowd the band of so small a cell, and an estimate of that, 0.63 eV, has been taken off the energy. Even so, the vacancy's energy can lie 0.5 eV from a lone one's.", "Many real oxides, nitrides and halides trap a hole on one or two anions beside a cation's vacancy, and a functional without exact exchange tends to spread it. So such a vacancy's empty levels may lie much deeper in the gap, and nothing here shows that it is a shallow acceptor.", "A learned potential (PET-OMat) gave DFT its first guesses, and found no other low minimum by pushing the atoms around this vacancy. 12 further starting structures for DFT, on three of the sites, had a new bond between two of the vacancy's anions. Those gave no clearly lower form. Also relaxed: Sr4 from its first guess, 0.34 eV higher (its largest move is O's 0.43 Å and its shortest new contact is O–Sr at 2.76 Å); Sr3 from its first guess, 0.44 eV higher (its largest move is O's 0.19 Å); Sr2, 1.14 eV higher (its largest move is O's 0.26 Å); Sr1, 1.21 eV higher; Sr5 from a starting structure with bonded anions, 2.15 eV higher; Sr4 from a starting structure with bonded anions, 2.24 eV higher; Sr4 from a starting structure with bonded anions, 2.46 eV higher; Sr4 from a starting structure with bonded anions, 2.56 eV higher; Sr5 from a starting structure with bonded anions, 2.71 eV higher; Sr4 from a starting structure with bonded anions, 3.03 eV higher; Sr3 from a starting structure with bonded anions, 3.23 eV higher; Sr3 from a starting structure with bonded anions, 3.34 eV higher; and 1 more."]}, "run_times": {"this_property": ["The learned potential PET-OMat, relaxations of a supercell with a vacancy (86 atoms, 5 defect positions): 2.1 min on 16 vCPUs (AMD EPYC).", "r²SCAN relaxation in a fixed cell, 29 runs (6 k-points): from 29 s (86 atoms, 5 steps) to 2.3 min (86 atoms, spin-polarised, 5 steps) on 16 vCPUs, summing to 32 min.", "r²SCAN single point, 49 runs: from 10 s (29 atoms, 45 k-points) to 3.5 min (86 atoms, 6 k-points, spin-polarised) on 16 vCPUs, summing to 48 min.", "r²SCAN single point (29 atoms, 18 k-points): 28 s on 4 vCPUs (AMD EPYC).", "Together these used 22 vCPU-hours.", "Its runs, timed or not, include those on the perfect crystal, but not any shared ones behind its element's energy."]}}